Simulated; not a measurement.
{"formula": "RhAuAl2", "space_group": "P4/mmm", "property": "Mössbauer parameters", "of": {"nucleus": "197Au"}, "method": {"name": "r²SCAN", "program": "dft", "known_error": "Those of linear gold(I) were 11 to 38% too small, and those of square-planar gold(III) up to 1.9 mm/s off, most of all where the measured one is near zero."}, "notes": ["Spin–orbit coupling is left out, which can move the gradients at and beside Au. In our tests it moved some heavy elements' by next to nothing, and Bi's in Bi₂Se₃ by over half.", "The line was fitted to shifts from −1.47 to +2.45 mm/s, so one outside that range may be further off."], "values": {"sites": {"Au": {"isomer_shift_mm_per_s": null, "quadrupole_splitting_mm_per_s": 0.31, "Vzz_1e21_V_per_m2": 2.97, "asymmetry": 0, "Vzz_axis": "along c"}}}, "structure": {"cell": {"a": 3.011, "c": 6.45}, "sites": [["Rh", "1a", 0, 0, 0], ["Au", "1b", 0, 0, 0.5], ["Al", "2h", 0.5, 0.5, 0.228]], "relaxed_in": "r²SCAN", "starting_structure": "a calculated one from the Alexandria database"}, "ground_state": {"method": "r²SCAN", "program": "dft", "energy_above_hull_meV_per_atom": 76, "magnetic_order": "none"}, "notes_on_the_results": {"notes": ["The parameters are for atoms at rest. Velocities are for the γ ray of 77.3 keV. The splitting has the sign of eQVzz, for the ground level's tabulated quadrupole moment Q of +547 mb (Stone, IAEA, INDC(NDS)-0833, 2021).", "At Au the isomer shift comes out as +3.10 mm/s.", "By Löwdin's projections in the DFT code, Au's d orbitals hold 9.59 electrons, and dxy + dx²−y² − (dxz + dyz)/2 − dz² is +0.02, with z along the axis of Vzz. These counts move charge from anions to cations, so they compare only between sites with like neighbours, and to about 0.03 electron. A positive imbalance makes Vzz more positive, but uneven p orbitals, which aren't counted, often outweigh it.", "The isomer shift is against a source in Pt, from the density at the nucleus by a straight line that is fitted to the measured shifts of 12 sites. It misses those by nearly a fifth of their range, so the shift isn't given as a value."]}, "run_times": {"this_property": ["r²SCAN single point with electric field gradients (4 atoms, 16,224 k-points): 1.9 min on 4 vCPUs (Intel Xeon).", "r²SCAN single point with electric field gradients on a coarser k-mesh as a check (4 atoms, 6,498 k-points): 15 s on 4 vCPUs (Intel Xeon).", "r²SCAN single point (4 atoms, 3,388 k-points): 11 s on 4 vCPUs (AMD EPYC).", "Together these used 9.4 vCPU-minutes."]}}